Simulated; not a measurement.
{"title": "the first reaction of F₂ near the Si–Si dimer bond of (*Ge)₂(*SiH)SiH, on Si(100)-(2×1), with one H on each dimer atom", "sort": "an etchant's first reaction at a bond", "process": "chemical etching, by neutral molecules or atoms in a vacuum, with no ions, light or solvent", "equation": "the surface + F₂(g) → F (on a further Si50 and a further Si53) + F (on the site's own Si49), with the surface's Si50–Si53 parted", "notation": "A star marks an atom that is bound to the rest of the solid, a dot a dangling bond, and (g) one molecule or atom in the gas.", "surface": "Si(100)-(2×1), with one H on each dimer atom. Ge took the place of two of the Si atoms that bind the reacting atom to the solid.", "molecules": ["F₂, fluorine"], "method": {"slab": "The slab was cut from the bulk crystal, with 7 atomic layers and an H-capped back. The lowest 2 layers and their H are held. For this record DFT relaxed all but the 32 held atoms of the slab's 80 (Ge₂Si₅₄H₂₄), in a periodic cell of 10.87 by 10.87 Å at 90° (1.18 nm²) that is 25 Å high.", "dft": "Plane-wave PAW DFT, with a cutoff of 570 eV (around which the plane waves fade out), a 2×2 mesh of k-points shifted from Γ by 0.5 and 0.5 of a step, Gaussian smearing of 0.01 eV and a dipole correction. Each gas is one molecule in a box, at the same cutoff. Structures were converged on r²SCAN+rVV10's own forces, to 0.03 eV/Å unless a doubt says otherwise, by our optimiser, in which a learned potential only chooses the next point. Each energy is then a single point with a search for lower electronic states, magnetic ones included. The values in HSE06-D3(BJ), rev-vdW-DF2, RPBE and ωB97M-V are such single points on r²SCAN+rVV10's structures, and not those methods' own minima or saddles. RPBE has no dispersion term, so can put a state that dispersion binds, as it does a large adsorbed molecule, far too high.", "search": "Paths were searched with the potential PET-MAD (PET-MAD-S 1.6, learned from r²SCAN without spin), with D3(BJ) added. From 3 choices of reacting atoms it relaxed 80 poses with the bonds half made, tried to climb from 16 of them to saddles, and drove the bonds from 10 other starts, and found 10 paths, repeats included. The choices were of these sorts: end on; side on. One of the lowest paths was then tried in DFT. A lower path, or another reaction altogether, may exist. Any barrier between the gas and the path's start wasn't searched for in DFT. Beside those counts, a second search from 40 new starts, with another learned potential, offered DFT no further path. Paths that begin after some other reaction were refused.", "zero_point_terms": "They are harmonic, from the vibrations of 12 atoms at and around the reacting bonds, with all the others held.", "warnings": "The optimiser's points go through the program's interface for dynamics, which can warn of a trajectory's energy whenever the search jumps to an unrelated structure. A real change of electronic state at a given structure shows against its single point, and is then listed as a doubt."}, "known_errors": ["Where 17 saddles from the same search were set against experiments, mostly for small molecules on silicon and metals, r²SCAN+rVV10's energy from the gas was off by 0.38 eV on average (70% of their mean size), and too low in 16. Against seven measured activation energies of eliminations from silanes, halodisilanes and germanes in the gas, r²SCAN+rVV10 with zero-point terms was off by 0.18 eV on average (8%), and missed our mark on the changes between like reactions (0.28 eV off, or about 100% of their mean size). On those molecules ωB97M-V (7%) and CCSD(T) (5%) met our marks. The highest step of one atom's removal didn't predict the measured activation energies of eight whole etches of Si and SiO₂, and missed our mark. Three of those, all by halogens or their atoms, had a stage for which no path to a stable product was found, and the other five were off by 0.8 eV on average (about 80%).", "In a random 44 steps with a whole barrier, a harder search from another seed moved that by a mean 0.04 eV (3%), and lowered no highest saddle by over 0.05 eV, but in two it found only a barrier 0.3 or 0.5 eV (5 or 48%) higher. Of eight with a partial or stray path, it lowered one by 1.05 eV (75% of those barriers' mean). Of 11 with no barrier, it gave a saddle in one. ", "Energies are electronic ones, extrapolated to no smearing, with no zero-point, thermal or entropy terms and no spin–orbit coupling. They hold for this slab and coverage, and the slab's size wasn't varied for this case.", "Only this bond was searched, so the etchant may react more easily at another. "], "doubts": ["This is the flat monohydride, whereas a wafer that was last cleaned in HF is rougher and richer in H.", "Some of these results are doubtful; see the notes after them."], "reacting_bonds": {"mechanism_searched": "A search for the cleavage of just this bond found no path from the whole etchant and surface. So this one asked only for one F–F bond's parting beside it, and the equation tells what followed.", "how_the_search_began": "side on", "bonds_to_break": ["F81–F82"], "pairs_that_the_search_drew_together": ["Si49–F81", "Si52–F82"], "bonds_free_to_break_or_stay": ["Si49–Si52"]}, "outcome": "No barrier was found along this path. DFT followed it downhill to the reacted state. It starts 0.13 eV below the reactants apart, with the gas's nearest atom 2.8 Å from one of the surface's.", "values": [{"quantity": "barrier from the path's start to its end", "definition": "No saddle was found, in r²SCAN+rVV10. The other methods didn't test that.", "eV": {"r²SCAN+rVV10": 0.0}}, {"quantity": "reaction energy", "definition": "The energy of the path's end less that of the reactants apart. It's negative where the step releases energy. The product is the minimum in which this path ends, and may not be the lowest.", "eV": {"r²SCAN+rVV10": -6.13, "HSE06-D3(BJ)": -5.86, "rev-vdW-DF2": -5.91, "RPBE": -5.21, "ωB97M-V": -6.22}, "agreement": "The slab's 4 methods with dispersion agree on the sign, and span 0.36 eV, or 6% of r²SCAN+rVV10's value. RPBE, without dispersion, has the same sign as r²SCAN+rVV10.", "zero_point_term_to_add_eV": {"r²SCAN+rVV10": 0.06}}], "states": {"about": "All of these are r²SCAN+rVV10's, unless a key names another method. An atom's number is its place in the cell, and a bonded neighbour is any atom within about 1.3 times the sum of the covalent radii, which at a saddle can be a mere contact. Energies count from the surface before the step, with any arriving gas far away. Stiff vibrations are the harmonic ones above 1300 cm⁻¹, of the atoms around the reacting bonds alone. Bader's charges are left out where their basins were doubtful, and on a slab with covalent bonds between like atoms, where their signs can mislead. Löwdin's are on another scale, and are too positive by the electrons that their orbitals miss, as their mean shows. A slab's gap and edges are those of the whole thin slab at its k-points, surface states and underside included, so they aren't the material's own. Those points omit Γ, so they can overstate even the slab's gap, and serve only to compare states. Where a molecule has no bound empty level, its LUMO is a state of its box. The dipole is the whole cell's, and is positive where its positive end is on top.", "in_order": [{"state": "the surface before the step", "is": "a minimum", "lengths_Å": {"Si49–Si52": 2.4}, "stiff_vibrations_per_cm": [2155, 2164], "bonded_neighbours_Å": {"Si49": "H73 1.49, Ge48 2.39, Ge41 2.39, Si52 2.40", "Si52": "H76 1.49, Si43 2.36, Si44 2.36, Si49 2.40"}, "loewdin_charges_e": {"Si49": 0.21, "Si52": 0.15, "mean of all atoms": 0.04}, "gap_eV": {"r²SCAN+rVV10": 1.68, "HSE06-D3(BJ)": 2.11}, "band_edges_from_the_vacuum_eV": {"r²SCAN+rVV10": {"highest_filled": -5.21, "lowest_empty": -3.53}, "HSE06-D3(BJ)": {"highest_filled": -5.45, "lowest_empty": -3.34}}, "dipole_e_Å": 0.04}, {"state": "the arriving gas", "is": "a molecule of F₂", "lengths_Å": {"F81–F82": 1.4}, "bonded_neighbours_Å": {"F81": "F82 1.40", "F82": "F81 1.40"}, "loewdin_charges_e": {"F81": 0.02, "F82": 0.02, "mean of all atoms": 0.02}, "homo_lumo_gap_eV": {"r²SCAN+rVV10": 4.73, "HSE06-D3(BJ)": 7.19}}, {"state": "the path's start", "is": "no minimum, but the point from which DFT's free relaxation began, as the potential's search placed it", "energy_eV": -0.13, "lengths_Å": {"F81–F82": 1.46, "Si49–F81": 3.88, "Si52–F82": 3.54, "Si49–Si52": 2.4}}, {"state": "the path's end", "is": "a minimum", "energy_eV": -6.13, "lengths_Å": {"F81–F82": 2.66, "Si49–F81": 1.69, "Si52–F82": 4.29, "Si49–Si52": 2.41}, "stiff_vibrations_per_cm": [2152, 2161], "bonded_neighbours_Å": {"Si49": "H73 1.49, F81 1.69, Si52 2.41, Ge41 2.42, Ge48 2.67", "Si52": "H76 1.49, Si43 2.34, Si44 2.37, Si49 2.41", "F81": "Si49 1.69", "F82": "Si53 1.79, Si50 1.81"}, "loewdin_charges_e": {"Si49": 0.69, "Si52": 0.14, "F81": -0.54, "F82": -0.4, "mean of all atoms": 0.04}, "gap_eV": {"r²SCAN+rVV10": 1.21, "HSE06-D3(BJ)": 1.63}, "dipole_e_Å": -0.06, "other_bonds_since_the_reactants": "Si50–F82 and Si53–F82 formed, and Si50–Si53 parted"}]}, "structures": {"about": "Positions in Å of the reacting groups and the atoms that hold them, with the vacuum along +z. The minima and saddles are r²SCAN+rVV10's. The slab is periodic in its plane, so two bonded atoms may be printed a cell apart.", "the path's start": "Ge41 4.14 6.72 13.77; Si43 4.00 1.43 13.73; Si44 6.72 4.15 13.74; Ge48 1.42 4.00 13.75; Si49 3.24 4.90 15.02; Si50 5.98 7.66 14.99; Si52 4.94 3.20 14.97; Si53 7.65 5.93 14.97; H73 2.83 5.27 16.40; H76 5.34 2.78 16.34; F81 4.35 4.37 18.70; F82 5.22 5.21 17.87", "the path's end": "Ge41 4.04 6.71 13.80; Si43 3.99 1.42 13.71; Si44 6.69 4.07 13.73; Ge48 1.61 4.13 13.87; Si49 3.56 5.02 15.46; Si50 5.64 8.05 14.94; Si52 4.95 3.11 15.01; Si53 8.00 5.61 14.92; H73 2.49 5.06 16.49; H76 5.51 2.59 16.30; F81 4.76 5.64 16.47; F82 6.91 6.89 15.52"}, "notes_on_the_results": {"doubts": ["By the path's end, Si50–Si53 parted too. The search didn't ask for that, and the energies include it."]}, "run_times": ["r²SCAN+rVV10 relaxation, with the learned potential PET-MAD choosing the steps, 6 runs (80 to 82 atoms): 37 to 61 s each on 16 vCPUs (AMD EPYC, Intel Xeon).", "r²SCAN+rVV10 single point, with a search for lower electronic states, 8 runs (80 to 82 atoms): 56 to 261 s each on 16 vCPUs (AMD EPYC, Intel Xeon).", "search for the step's paths with the learned potential PET-MAD and D3(BJ), 2 runs (82 atoms): 320 to 3,850 s each on 16 vCPUs (AMD EPYC).", "starts for a second search with the learned potential PET-MAD and D3(BJ), 2 runs (82 atoms): 139 to 380 s each on 8 vCPUs (AMD EPYC, Intel Xeon).", "searches for saddles and their ends with a learned potential, and not DFT, 2 runs (82 atoms): 84 to 172 s each on one shared H100.", "r²SCAN+rVV10 relaxation of a molecule in the DFT code, with the learned potential PET-MAD choosing the steps (2 atoms): 16 s on 8 vCPUs (AMD EPYC).", "r²SCAN+rVV10 single point of a molecule in the DFT code, with a search for lower electronic states (2 atoms): 18 s on 8 vCPUs (AMD EPYC).", "r²SCAN+rVV10 search for saddles and their ends in the DFT code, with the learned potential PET-MAD choosing the steps, 2 runs (82 atoms): 284 to 2,346 s each on 16 vCPUs (AMD EPYC).", "search for the lowest product with the learned potential PET-MAD and D3(BJ) (82 atoms): 176 s on 16 vCPUs (AMD EPYC).", "rev-vdW-DF2 single point of a molecule in the DFT code, with a search for lower electronic states (2 atoms): 8 s on 8 vCPUs (AMD EPYC).", "RPBE single point of a molecule in the DFT code, with a search for lower electronic states (2 atoms): 5 s on 8 vCPUs (AMD EPYC).", "HSE06-D3(BJ) single point of a molecule in the DFT code, with a search for lower electronic states (2 atoms): 14 s on 8 vCPUs (AMD EPYC).", "ωB97M-V single point of a molecule in the DFT code, with a search for lower electronic states (2 atoms): 33 s on 8 vCPUs (AMD EPYC).", "rev-vdW-DF2 single point, with a search for lower electronic states, 4 runs (80 to 82 atoms): 37 to 74 s each on 16 vCPUs (AMD EPYC, Intel Xeon).", "RPBE single point, with a search for lower electronic states, 4 runs (80 to 82 atoms): 31 to 105 s each on 16 vCPUs (AMD EPYC, Intel Xeon).", "HSE06-D3(BJ) single point, with a search for lower electronic states, 3 runs (80 to 82 atoms): 13 to 15 s each on one H200.", "ωB97M-V single point, with a search for lower electronic states, 3 runs (80 to 82 atoms): 33 to 35 s each on one H200.", "r²SCAN+rVV10 force constants by finite differences in the DFT code, 3 runs (80 to 82 atoms): 732 to 1,093 s each on 16 vCPUs (AMD EPYC 9755, Intel Xeon 6975P-C).", "r²SCAN+rVV10 force constants by finite differences in the DFT code (2 atoms): 20 s on 8 vCPUs (AMD EPYC).", "search for open lines to the bond with the learned potential PET-MAD and D3(BJ) (82 atoms): 475 s on 16 vCPUs (Intel Xeon).", "r²SCAN+rVV10 search for a direct attack in the DFT code, with the learned potential PET-MAD choosing the steps, 2 runs (82 atoms): 244 to 282 s each on 16 vCPUs (Intel Xeon).", "search for an intact product with the learned potential PET-MAD and D3(BJ) (82 atoms): 452 s on 16 vCPUs (AMD EPYC).", "HSE06-D3(BJ) single point, with a search for lower electronic states (82 atoms): 333 s on 16 vCPUs (Intel Xeon).", "ωB97M-V single point, with a search for lower electronic states (82 atoms): 1,451 s on 16 vCPUs (Intel Xeon)."]}